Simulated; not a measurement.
{"formula": "NaCuTiS3", "space_group": "Pnma", "property": "point defect", "of": {"defect": "Na vacancy"}, "method": {"name": "DD-RSH-CAM supercell at one k-point, with the atoms held where r²SCAN left them after a search in PBEsol, and corrected for its size", "program": "VASP 6.6.1, with our DFT code for the band gap and the permittivities, our DFT code for the step to the valence-band top, and pydefect 0.10.1 for the correction", "known_error": "This sort of defect wasn't checked systematically, but donors' levels deeper than 0.1 eV were 0.4 eV from measured ones on average, and anion vacancies' 0.2 eV. Any check of this hybrid's levels against measurement, here or in the notes, used r²SCAN's step from the supercell's highest filled level to the valence-band top. None was repeated with the hybrid's own step, which is used here. That step is calculated in our DFT code, and is taken to be the same in VASP."}, "notes": ["Charges from +1 to −1 were calculated, in a supercell of 72 atoms whose images lie 9.6 Å apart. There, at one mean-value k-point, away from Γ, VASP relaxed five defect structures with PBEsol, and then, with r²SCAN, the best at each charge that the defect held. A relaxation stops, often at its first step in the second functional, once it is predicted to gain under 4 meV more in the first or 8 meV in the second, and that gain is counted. One that runs out of steps may have up to 50 meV left. The size correction (after Kumagai and Oba) uses a static permittivity of 10 to 74 by axis, from our DFT code's perturbation theory with r²SCAN. That functional gives this crystal a direct gap of only 0.29 eV, so the permittivity is a rough one, from a coarse k-mesh that avoids the points of high symmetry.", "The remaining notes are on the crystal's structure and ground state.", "r²SCAN puts Cu's and Ag's filled d levels too high, so such a compound's gap is typically 0.6 to 1.1 eV too narrow, and can close."], "caution": "Some of these results are doubtful; see the notes after them.", "structure": {"cell": {"a": 12.886, "b": 3.572, "c": 9.587}, "sites": [["Na", "4c", 0.234, 0.25, 0.0421], ["Cu", "4c", 0.4885, 0.25, 0.5947], ["Ti", "4c", 0.0116, 0.25, 0.3258], ["S", "4c", 0.0948, 0.25, 0.5653], ["S", "4c", 0.3665, 0.25, 0.761], ["S", "4c", 0.401, 0.25, 0.3728]], "relaxed_in": "r²SCAN", "starting_structure": "a calculated one from the Materials Project"}, "values": {"host_band_gap_eV": 1.23, "stable_charges": [0, -1], "further_charges_may_be_stable": true, "transition_levels": [{"charges": "0/-1", "above_valence_band_eV": null, "below_conduction_band_eV": null}]}, "ground_state": {"method": "r²SCAN", "program": "our DFT code", "energy_above_hull_meV_per_atom": 0, "magnetic_order": "none"}, "notes_on_the_results": {"notes": ["Those differ slightly, which adds to the error of any difference between the runs, and can by itself fail a check.", "VASP then ran DD-RSH-CAM on two of the defect's structures and on the perfect cell, with the atoms held. Those are the states that were stable in r²SCAN or might become so, and the hybrid hasn't tested any other charge. The valence-band top is the perfect cell's highest level, moved by DD-RSH-CAM's own step from its k-point to the true top, and the gap of 1.2 eV is DD-RSH-CAM's by our DFT code. The step from the perfect cell's highest filled level to the valence-band top is 0.27 eV, by two DD-RSH-CAM runs in our DFT code on r²SCAN's structures: the perfect supercell at its one k-point, and the crystal's own cell on a k-mesh. Having only one k-point shifts that level, usually downwards through the exact exchange, and counting the step from it cancels that error. DD-RSH-CAM's share of exact exchange falls from 100% at short range to 10% at long range, which is the inverse of the crystal's electronic permittivity, and is half way between at 0.4 Å. Where a band edge is made of d levels whose shell isn't full, DD-RSH-CAM's gap can be far too wide: by 1 to 3 eV in the monoxides from MnO to NiO (Liu et al., 2020, J. Phys.: Condens. Matter 32, 015502). In our tests it is 0.7 eV too wide in TiO₂, whose shell is empty, and in LiCoO₂, whose cobalt has no moment, it is 6.5 eV where HSE06 gives 4.2. In our tests DD-RSH-CAM gives Cu₂O its measured gap, but makes those of CuCl, CuBr and CuI 0.5 to 0.8 eV too wide.", "As the Fermi level rises through the gap, the defect's charge goes from 0 to −1. (0/−1) isn't settled: at a charge of 0, not every starting structure settled in the search for a distortion that traps its hole. It isn't known whether the defect can turn positive.", "Counting from the valence-band top, the study from r²SCAN's energies, in HSE06's gap of 1.0 eV, has (0/−1) not settled.", "At a charge of −1, its 7 nearest S (at first 2.85 to 3.19 Å away) move by under 0.05 Å on average, and its 3 nearest Cu (at first 3.42 Å away) move by under 0.05 Å on average.", "These further numbers aren't settled. By DD-RSH-CAM's own states, at 0 and −1, (0/−1) lies 0.03 eV inside the valence band. The energy of so spread a hole depends on the cell. At its one k-point, the perfect crystal's highest filled level lies 0.27 eV below the valence-band top, and the hole gains up to 0.18 eV by exchange with itself."]}, "run_times": {"this_property": ["Our DFT code, r²SCAN DFPT permittivity and Born charges with their ground state (24 atoms, 96 k-points, further k-points of its own for the field's response): 2.9 min on 16 vCPUs (AMD EPYC).", "Our DFT code, RPA@r²SCAN dielectric matrix at one q-point with its ground state (24 atoms, 3 k-points, 1,840 empty bands, 150 eV screening cutoff): 2.7 min on 16 vCPUs (Intel Xeon).", "Our DFT code, DD-RSH-CAM single point (24 atoms, 48 k-points): 4.4 min on 32 vCPUs (Intel Xeon).", "Our DFT code, DD-RSH-CAM's screened stand-in single point with band energies (24 atoms, 48 k-points, bands at 1 k-point): 97 s on 32 vCPUs (AMD EPYC).", "Our DFT code, r²SCAN single point (24 atoms, 20 k-points): 12 s on 4 vCPUs (AMD EPYC).", "Our DFT code, HSE06 single point with band energies, 2 runs (24 atoms, 48 k-points): 2.6 min (bands at 1 k-point) and 3.3 min (bands at 5 k-points) on 32 vCPUs (AMD EPYC).", "Our DFT code, HSE06 single point (24 atoms, 48 k-points): 2.5 min on 32 vCPUs (AMD EPYC).", "Our DFT code, r²SCAN single point with band energies (24 atoms, 48 k-points, bands at 4 k-points): 13 s on 4 vCPUs (AMD EPYC).", "Our DFT code, r²SCAN DFPT permittivity and Born charges with their ground state (24 atoms, 24 k-points): 6.5 min on 16 vCPUs (AMD EPYC).", "Our DFT code, r²SCAN DFPT Γ-point phonons with their ground state (24 atoms, 24 k-points): 51 min on 16 vCPUs (AMD EPYC).", "pydefect, finite-size charge corrections, 11 runs: 3 to 4 s each on 4 vCPUs, summing to 36 s.", "Our DFT code, DD-RSH-CAM single point of the perfect supercell for the step to the valence-band top (72 atoms, 1 k-point): 47 s on 16 vCPUs (Intel Xeon).", "Our DFT code, DD-RSH-CAM single point with band edges for the step to the valence-band top (24 atoms, 42 k-points): 87 s on 16 vCPUs (Intel Xeon).", "Its runs, timed or not, include those on the perfect crystal, and the semilocal search for the defect's structures."]}}